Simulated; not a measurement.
{"formula": "K2CdPuS4", "space_group": "P2/m", "property": "orbital make-up of the electronic states", "method": {"name": "r²SCAN+rVV10, with Löwdin's projections of the states", "program": "our DFT code", "known_error": "In our tests on 61 crystals, our DFT code and VASP agreed within 0.05 eV on a centre and 1 point on a share nine times in ten, but another choice of orbitals often changes a share by 10 to 60% of itself, and typically moves a centre by 0.1 eV, or by 0.3 for an early metal's d and 0.7 for a metal's p."}, "notes": ["Our DFT code projects the states on free atoms' orbitals, made orthogonal by Löwdin's method, and our own script averages over energy, so counts and shares are approximate.", "A shell's centre is the mean energy of the middle 80% of its filled states, over all its element's atoms, and its marks are the means around their 10% and 90% points. Its count includes its share of the bonds, so a formally empty shell has one too.", "In our tests against measurement (in arXiv:1505.05245 and arXiv:2007.11150), r²SCAN put the d states of Zn and Cd 1.6 to 3.2 eV too high.", "Energies are from the valence-band top, and states are counted down to −12 eV, or −17 for K 3p, Cd 4d, Pu 6d and S 3p. A shell may have gaps between its marks, so its centre is a mean and needn't be a level. Weight in a distant band can pull a mark far out, and the centre too.", "In reality the 5f states of Pu are much changed by spin–orbit coupling and by correlation, which are left out, so their figures are only a rough guide.", "The shares of the highest filled and the lowest empty state are means over any states that are degenerate with them. Those within 0.3 eV can differ, since a flatter band nearby can outweigh that state.", "The rest of the states lies in shells that aren't named, such as most elements' outer s, or in no orbital, as between the atoms. Most metals' empty p shells aren't projected on, so their neighbours' counts and shares take in part of that weight.", "The d shell of Pu is wide enough to take in part of the neighbours' states, so its weight in the filled states can be too high.", "The remaining notes are on the crystal's structure and ground state.", "A partly filled 5f shell has several states in r²SCAN, and a calculation can end in one that is up to 0.1 eV per atom above the lowest, with another gap and another ranking of the magnetic orders.", "r²SCAN puts the filled 5f levels of plutonium too high and the empty ones too low, so the real gap may be much wider than r²SCAN's.", "r²SCAN+rVV10 can choose the wrong magnetic order, or give one to a crystal that really has none."], "caution": "The crystal's structure or ground state is in some doubt; see the notes after the results.", "structure": {"cell": {"a": 6.81, "b": 4.052, "c": 7.656, "beta": 108.49}, "sites": [["K", "1a", 0, 0, 0], ["K", "1e", 0.5, 0.5, 0], ["Cd", "1f", 0, 0.5, 0.5], ["Pu", "1g", 0.5, 0, 0.5], ["S", "2m", 0.2396, 0, 0.7001], ["S", "2n", 0.2747, 0.5, 0.2939]], "relaxed_in": "r²SCAN+rVV10", "starting_structure": "a calculated one from the Alexandria database"}, "values": {"filled_shells": {"K 3p": {"electrons_per_atom": 6.0, "centre_eV": -13.27, "lower_mark_eV": -13.5, "upper_mark_eV": -12.8}, "Cd 4d": {"electrons_per_atom": 10.0, "centre_eV": -7.65, "lower_mark_eV": -7.8, "upper_mark_eV": -7.5}, "Pu 6d": {"electrons_per_atom": 2.4, "centre_eV": null, "lower_mark_eV": null, "upper_mark_eV": -1.6}, "Pu 5f": {"electrons_per_atom": 5.0, "centre_eV": -1.35, "lower_mark_eV": -2.3, "upper_mark_eV": -0.4}, "S 3p": {"electrons_per_atom": 4.9, "centre_eV": -1.89, "lower_mark_eV": -3.4, "upper_mark_eV": -0.6}}, "shares_within_0.3_eV_of_the_valence_band_top_percent": {"S 3p": 56, "Pu 5f": 40, "Cd 4d": 1, "Pu 6d": 1, "the rest": 2}, "shares_within_0.3_eV_of_the_conduction_band_bottom_percent": {"Pu 5f": 81, "S 3p": 15, "Pu 6d": 1, "the rest": 3}, "shares_of_the_highest_filled_state_percent": {"S 3p": 58, "Pu 5f": 39, "Cd 4d": 1, "the rest": 2}, "shares_of_the_lowest_empty_state_percent": {"Pu 5f": 91, "S 3p": 8, "the rest": 2}, "other_spins_edge_below_the_valence_band_top_eV": 0.38, "other_spins_edge_above_the_conduction_band_bottom_eV": 1.32, "top_and_bottom_have_opposite_spins": false}, "ground_state": {"method": "r²SCAN+rVV10", "program": "our DFT code", "energy_above_hull_meV_per_atom": 22, "magnetic_order": "ferromagnetic", "kind_of_order_is_decided_in_this_method": false}, "notes_on_the_results": {"notes": ["Part of Pu 6d lies far down, among the s bands, which pull its lower mark down to −11.9 eV, and can pull its centre too, which comes out at −4.68 eV, so neither is given as a value.", "The highest energy at which K 3p holds most of the states is −13.00 eV, and the next band begins 0.40 eV above that.", "The remaining notes are on the crystal's structure and ground state.", "The ground state's moments on plutonium are the spins alone, without the orbital moments that spin–orbit coupling brings. The real moments on plutonium, and their order, may be quite different, or they may vanish.", "The magnetic order is undecided, since the lowest states are too close to rank with confidence."]}, "run_times": {"this_property": ["Our DFT code, r²SCAN+rVV10 single point with density of states (8 atoms, 140 k-points, 1,008-point k-mesh for the density of states, spin-polarised): 65 s on 16 vCPUs (Intel Xeon)."]}}